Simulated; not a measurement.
{"formula": "Ba2Ag3Ga", "space_group": "Imm2", "property": "magnetic moments under pressure", "method": {"name": "r²SCAN, from cells of slightly less and more volume with the shape and atoms relaxed, at 0 K", "program": "dft", "known_error": "In our tests of r²SCAN on three strongly magnetic metals, the net moment's fall with pressure was within 12% of the measured one in two of them, but three times too small in YFe₂, and in 29 crystals whose d ln m/d ln V was 1 or more, another meta-GGA found no magnetic order in half, and typically differed by a factor of two in the rest."}, "notes": ["The remaining notes are on the crystal's structure and ground state.", "r²SCAN can give a metal moments that are too large, or that the real one lacks, and can choose the wrong order."], "caution": "Some of these results are doubtful; see the notes after them.", "structure": {"cell": {"a": 4.774, "b": 9.121, "c": 8.177}, "sites": [["Ba", "4d", 0, 0.2524, 0], ["Ag", "2a", 0, 0, 0.3185], ["Ag", "2a", 0, 0, 0.6648], ["Ag", "2b", 0, 0.5, 0.3492], ["Ga", "2b", 0, 0.5, 0.6742]], "relaxed_in": "r²SCAN", "starting_structure": "a calculated one, made by putting other elements into a structure from the Materials Project or the Crystallography Open Database and relaxing it with the learned potential PET-OMat"}, "values": {"log_moment_slope_with_log_volume": null, "hydrostatic_bulk_modulus_GPa": 35.1}, "ground_state": {"method": "r²SCAN", "program": "dft", "energy_above_hull_meV_per_atom": 50, "magnetic_order": "ferromagnetic", "kind_of_order_is_decided_in_this_method": false}, "notes_on_the_results": {"notes": ["With 2% less and more volume (steps of 0.02 in ln V), and the shape and atoms relaxed, in the same magnetic order, the pressure changes by +0.73 and −0.68 GPa, which is a bulk modulus of 35.1 GPa. Each 1% of volume changes a by 0.22%, b by 0.60% and c by 0.18%.", "The integral of the spin density's size, which is 0.10 μB per atom, changes by −2.49% when squeezed and by +0.61% when stretched. Those make no single slope, as where the spin state changes. The squeezed side alone gives a d ln m/d ln V of 1.25 and the stretched side 0.30, and neither counts as a result."]}, "run_times": {"this_property": ["r²SCAN relaxation in a fixed cell, 8 runs (6 atoms, 540 k-points, spin-polarised): from 22 s (1 step) to 43 s (3 steps) on 16 vCPUs (AMD EPYC), summing to 4.5 min."]}}